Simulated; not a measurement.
{"formula": "La2O2(SO4)", "space_group": "C2/c", "property": "Seebeck coefficient against doping and temperature", "of": {"carriers": "holes"}, "method": {"name": "Boltzmann equation at a constant relaxation time, on r²SCAN's bands with spin–orbit coupling", "program": "The DFT code and BoltzTraP2 26.3.1", "known_error": "In our only tests with gaps over 1 eV in r²SCAN, on three oxides and TiCoSb, whose gaps reach 2.2 eV, it fell short of all 14 measured coefficients, typically by a third. Our checks add no k-points between the lines that a note describes, so a value can occasionally be off by several times what they show, above all where many bands cross near an edge, as in a supercell."}, "notes": ["Each mass is that of one parabolic band with as many holes and the same conductivity or Seebeck coefficient.", "While one sign of carrier conducts, the coefficient depends on how the relaxation time changes with energy, and not on its length. The second set of values has scattering in proportion to the density of states, which in doped crystals missed measurements by more, nearly always falling short, and sometimes had the wrong sign.", "The highest power factor is sought among the dopings of 10¹⁷ to 10²¹ per cm³ that give the coefficient the carriers' own sign, and leave the Fermi level within 0.5 eV of the gap.", "Doping only moves the Fermi level in the static crystal's bands, which is crude at 10²¹ per cm³. Phonon drag and polarons are left out, and whether the crystal can be so doped or so heated isn't calculated.", "The remaining notes are on the crystal's structure and ground state.", "The gap in r²SCAN is typically 20 to 30% too narrow, by our tests."], "caution": "Some of these results are doubtful; see the notes after them.", "structure": {"cell": {"a": 14.409, "b": 4.288, "c": 8.389, "beta": 107.05}, "sites": [["La", "8f", 0.1673, 0.0057, 0.0836], ["S", "4e", 0, 0.442, 0.25], ["O", "8f", 0.001, 0.2387, 0.3941], ["O", "8f", 0.0888, 0.3657, 0.7931], ["O", "8f", 0.2473, 0.4869, 0.6236]], "relaxed_in": "r²SCAN", "starting_structure": "a calculated one from the Materials Project"}, "values": {"net_doping_per_cm3": [1e+18, 1e+19, 1e+20, 1e+21], "seebeck_coefficient_microvolt_per_K": {"300 K": [782, 583, 385, 186], "600 K": [826, 628, 429, 229], "900 K": [851, 653, 454, 255]}, "seebeck_coefficient_with_scattering_by_density_of_states_microvolt_per_K": {"300 K": [761, 563, 364, 168], "600 K": [817, 619, 420, 222], "900 K": [854, 655, 457, 259]}, "seebeck_coefficient_by_axis_microvolt_per_K": {"best conducting": {"300 K": [780, 582, 384, 186], "600 K": [823, 625, 426, 226], "900 K": [845, 646, 448, 247]}, "second": {"300 K": [null, null, null, null], "600 K": [null, null, null, null], "900 K": [null, null, null, null]}, "third": {"300 K": [null, null, null, null], "600 K": [null, null, null, null], "900 K": [null, null, null, null]}}, "conductivity_over_relaxation_time_1e18_per_ohm_m_s": {"300 K": [0.0084, 0.084, 0.83, null], "600 K": [null, null, null, null], "900 K": [null, null, null, null]}, "conductivity_over_relaxation_time_by_axis_1e18_per_ohm_m_s": {"best conducting": {"300 K": [0.015, 0.15, 1.5, 14], "600 K": [0.011, 0.11, 1.1, 11], "900 K": [0.0089, 0.089, 0.88, 8.4]}, "second": {"300 K": [null, null, null, null], "600 K": [null, null, null, null], "900 K": [null, null, null, null]}, "third": {"300 K": [null, null, null, null], "600 K": [null, null, null, null], "900 K": [null, null, null, null]}}, "fermi_level_below_the_valence_band_top_eV": {"300 K": [-0.18, -0.12, -0.06, 0.01], "600 K": [-0.41, -0.29, -0.17, -0.04], "900 K": [-0.65, -0.47, -0.29, -0.1]}, "conductivity_mass_in_electron_masses": {"300 K": [3.4, 3.4, 3.4, null], "600 K": [null, null, null, null], "900 K": [null, null, null, null]}, "seebeck_mass_in_electron_masses": {"300 K": [9.3, 9.3, 9.2, 8.5], "600 K": [6.6, 6.6, 6.5, 6.2], "900 K": [5.3, 5.3, 5.3, 5.1]}, "highest_power_factor_over_relaxation_time_1e10_W_per_m_K2_s": {"300 K": null, "600 K": null, "900 K": null}, "doping_at_that_power_factor_per_cm3": {"300 K": null, "600 K": null, "900 K": null}, "seebeck_coefficient_at_that_power_factor_microvolt_per_K": {"300 K": null, "600 K": null, "900 K": null}, "gap_of_these_bands_eV": 5.3}, "ground_state": {"method": "r²SCAN", "program": "dft", "energy_above_hull_meV_per_atom": 0, "magnetic_order": "none"}, "notes_on_the_results": {"notes": ["The bands have a gap of 5.30 eV, against a gap of 5.29 eV without spin–orbit coupling. r²SCAN puts empty f bands too low and filled ones too high, so these results would be unreliable if the narrow f bands of La lay near a band edge, which this calculation doesn't tell.", "Within 0.3 eV of their top, the valence bands have maxima at a point near k = (0.53, 0.3, −0.38) (2 valleys), at a point near k = (1, 0.29, −0.5) (2 valleys, 0.02 eV lower) and at a point near k = (0.5, 0.29, 0.02) (2 valleys, 0.21 eV lower). Here k is in the reciprocal axes of the conventional cell. Valleys with a barrier of under 15 meV between them count as one. Where two bands cross, the interpolation can make the crossing look like a valley.", "The sums count the calculated bands' states within 1.2 eV of the band edges, with BoltzTraP2's limit on the Fermi function's argument (fd._FD_XMAX) set to 60. For the second set, our script finds the mean squared velocity at each energy in bins of 0.005 meV, on up to eight randomly shifted k-meshes.", "BoltzTraP2 interpolated the bands from 2,305 k-points that symmetry leaves distinct, and misses further points near the edges by about 1 meV. The crystal's lattice planes lie up to 8.0 Å apart, so each k-point near a band edge was put on a line of 16 across the zone, at right angles to those planes. As a check, the sums were repeated with lines of half as many, and with a Fourier series that is smoother from one line to the next, each time with other random shifts. That changes the given tables of Seebeck coefficients and conductivities by 5% or less, with a coefficient's size taken as at least 86 μV/K and at most 500. Any that it changes by over 5%, or doesn't give, is null, as is an axis's coefficient wherever its conductivity is. So is any mass or power factor that rests on one, or itself changes by over 10%, or whose best doping isn't settled.", "The values without an axis are for grains of all orientations side by side. In so low a symmetry the axes are the conductivity's principal ones, which are found anew at each doping and temperature. It can conduct under 5% as well along the third as it does at best, so the coefficient there is of little use."]}, "run_times": {"this_property": ["r²SCAN+SOC single point with band energies, 11 runs (18 atoms, 36 k-points): from 20 s (bands at 58 k-points) to 4.3 min (bands at 235 k-points) on 16 vCPUs, summing to 23 min.", "BoltzTraP2, band interpolation and Boltzmann transport, 3 runs (18 atoms, 31 bands): from 52 s to 81 s (both of those: 2,305 irreducible k-points) on 4 vCPUs, summing to 3.1 min.", "BoltzTraP2, band interpolation and search for valleys (18 atoms, 31 bands, 196 irreducible k-points): 2 s on 4 vCPUs (AMD EPYC).", "Together these used 6.4 vCPU-hours."]}}